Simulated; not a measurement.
{"formula": "Tl2AgCaBr5", "space_group": "Cmc2_1", "property": "Bader charges", "method": {"name": "r²SCAN+rVV10, with Bader's analysis of the density", "program": "our DFT code", "known_error": "In our tests on over 100 crystals, our DFT code's and VASP's mean charges of an element differed by 0.01 e in the median, and by about 0.3 e at most, in perchlorates, where our DFT code's match a calculation with all the electrons."}, "notes": ["Sites are numbered by element in the order of the structure's list, and are given only where an element's atoms differ by 0.05 e or more.", "A Bader charge is not an oxidation state: in a salt it's usually smaller, and in an alloy it also counts how the atoms share the space.", "Our own script averages the atoms' charges, and gives any maximum of the density on a bond between two like atoms of a non-metal or metalloid to those atoms.", "The values leave out spin–orbit coupling.", "The remaining notes are on the crystal's structure and ground state.", "r²SCAN+rVV10 puts Cu's and Ag's filled d levels too high, so such a compound's gap is typically 1 to 2 eV too narrow, and can close.", "With spin–orbit coupling a gap in r²SCAN+rVV10 is usually too narrow, so it needn't be nearer the real one than the gap without."], "caution": "The crystal's structure or ground state is in some doubt; see the notes after the results.", "structure": {"cell": {"a": 4.324, "b": 18.632, "c": 13.75}, "sites": [["Tl", "4a", 0, 0.1091, 0], ["Tl", "4a", 0, 0.1299, 0.3728], ["Ag", "4a", 0, 0.4765, 0.2381], ["Ca", "4a", 0, 0.2049, 0.6732], ["Br", "4a", 0, 0.052, 0.6342], ["Br", "4a", 0, 0.287, 0.0316], ["Br", "4a", 0, 0.3089, 0.3143], ["Br", "4a", 0, 0.3597, 0.6833], ["Br", "4a", 0, 0.4932, 0.9216]], "relaxed_in": "r²SCAN+rVV10", "starting_structure": "a calculated one from the Alexandria database"}, "values": {"mean_charges_e": {"Tl": 0.7, "Ag": 0.46, "Ca": 1.56, "Br": -0.68}, "charges_of_unlike_sites_e": {"Br1": -0.6, "Br2": -0.76, "Br3": -0.76, "Br4": -0.71, "Br5": -0.58}, "mean_basin_volumes_Å3": {"Tl": 30.8, "Ag": 22.7, "Ca": 13.9, "Br": 35.7}}, "ground_state": {"method": "r²SCAN+rVV10", "program": "our DFT code", "energy_above_hull_meV_per_atom": 13, "magnetic_order": "none"}, "notes_on_the_results": {"notes": ["The remaining notes are on the crystal's structure and ground state.", "The crystal's relaxation moved far from the starting structure."]}, "run_times": {"this_property": ["Our DFT code, r²SCAN+rVV10 single point with Bader charges (18 atoms, 80 k-points): 31 s on 16 vCPUs (Intel Xeon)."]}}